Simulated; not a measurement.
{"formula": "Rb4YNp3S8", "space_group": "R-3m", "property": "electric field gradients and quadrupole couplings", "method": {"name": "r²SCAN+rVV10", "program": "dft", "known_error": "In our tests on 74 crystals, none a known magnet or with a U, 83 quadrupole couplings lay typically 10% from the measured ones, but small ones can be far off, and in four salts with nearly degenerate d orbitals Fe's Mössbauer splittings were mostly 1.6 to 3 times too large."}, "notes": ["The gradients are for atoms at rest. Vzz is the tensor's principal value of largest size. A coupling is the size of eQVzz/h, for the isotope's tabulated quadrupole moment Q (Stone, IAEA, INDC(NDS)-0833, 2021). A site's number counts its element's sites in the structure's order.", "Spin–orbit coupling is left out, which can move the gradients at and beside Np. In our tests it moved some heavy elements' by next to nothing, and Bi's in Bi₂Se₃ by over half.", "The gradients are those of the magnetic state, whose order, uneven filling of the orbitals or slight distortion can give a site a gradient or an asymmetry that the structure's symmetry forbids. Where it makes a site's atoms differ, the largest is given. An NQR line leaves out the hyperfine field of that order, which would split it.", "The remaining notes are on the crystal's structure and ground state.", "A partly filled 5f shell has several states in r²SCAN, and a calculation can end in one that is up to 0.1 eV per atom above the lowest, with another gap and another ranking of the magnetic orders.", "The ground state's moments on neptunium are the spins alone, without the orbital moments that spin–orbit coupling brings. The real moments on neptunium, and their order, may be quite different, or they may vanish.", "r²SCAN puts the filled 5f levels of neptunium too high and the empty ones too low, so the real gap may be much wider than r²SCAN's.", "The ground state's two gaps alone don't show whether spin–orbit coupling has inverted the bands.", "With spin–orbit coupling a gap in r²SCAN+rVV10 is usually too narrow, unless the bands are inverted, so it needn't be nearer the real one than the gap without.", "r²SCAN+rVV10 can choose the wrong magnetic order, or give one to a crystal that really has none."], "caution": "The crystal's structure or ground state is in some doubt; see the notes after the results.", "values": {"sites": {"Rb1": {"Vzz_1e21_V_per_m2": -5.34, "asymmetry": 0.0, "Vzz_axis": "along c", "isotope": "87Rb", "quadrupole_coupling_size_MHz": 17.2, "highest_NQR_line_MHz": 8.61}, "Rb2": {"Vzz_1e21_V_per_m2": -6.17, "asymmetry": 0.03, "Vzz_axis": "along c", "isotope": "87Rb", "quadrupole_coupling_size_MHz": 19.9, "highest_NQR_line_MHz": 9.97}, "Y": {"Vzz_1e21_V_per_m2": 2.0, "asymmetry": 0.0}, "Np": {"Vzz_1e21_V_per_m2": null}, "S1": {"Vzz_1e21_V_per_m2": 0.74, "asymmetry": 0.0, "isotope": "33S", "quadrupole_coupling_size_MHz": 1.24, "highest_NQR_line_MHz": 0.618}, "S2": {"Vzz_1e21_V_per_m2": 0.87, "asymmetry": 0.52, "isotope": "33S", "quadrupole_coupling_size_MHz": 1.46, "highest_NQR_line_MHz": 0.762}}}, "structure": {"cell": {"a": 8.287, "c": 22.776}, "sites": [["Rb", "3a", 0, 0, 0], ["Rb", "9e", 0.5, 0, 0], ["Y", "3b", 0, 0, 0.5], ["Np", "9d", 0.5, 0, 0.5], ["S", "6c", 0, 0, 0.2322], ["S", "18h", 0.1637, 0.8363, 0.5652]], "relaxed_in": "r²SCAN+rVV10", "starting_structure": "a calculated one from the Alexandria database"}, "ground_state": {"method": "r²SCAN+rVV10", "program": "dft", "energy_above_hull_meV_per_atom": 0, "magnetic_order": "ferromagnetic", "kind_of_order_is_decided_in_this_method": false}, "notes_on_the_results": {"notes": ["In 10²¹ V/m², Vzz comes out as +18.1 (asymmetry 0.14) at Np. That isn't given as a value, since the f shell may be partly filled, and this calculation can't be relied on for which of its orbitals are filled.", "The remaining notes are on the crystal's structure and ground state.", "The magnetic order is undecided, since the lowest states are too close to rank with confidence.", "The gap depends on the order: in r²SCAN+rVV10 and on the same k-points, another state, with opposed spins and no net moment, has a gap that is 0.14 eV wider."]}, "run_times": {"this_property": ["r²SCAN+rVV10 single point with electric field gradients (16 atoms, 98 k-points, spin-polarised): 1.8 min on 16 vCPUs (Intel Xeon)."]}}